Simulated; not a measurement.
{"formula": "C18H14BrNO2S", "space_group": "P-1", "property": "band gap", "method": {"name": "HSE06, without phonons or spin–orbit coupling, but for the values that name the coupling", "program": "dft", "known_error": ""}, "notes": ["HSE06's band edges were sought on its k-mesh, at points where the ground state's bands lie at or near their edges, and where its own levels pointed to a narrower gap. So a place that symmetry doesn't fix is usually taken from those bands, and is only rough.", "Coordinates of k are in the reciprocal axes of the conventional cell."], "values": {"band_gap_eV": 3.92, "gap_type": "indirect, but nearly direct", "valence_top_at": "near k = (0.34, −0.2, 0.32)", "conduction_bottom_at": "zone-boundary point k = (0.5, 0.5, −0.5)", "least_direct_gap_eV": 3.93, "least_direct_gap_at": "zone-boundary point k = (0.5, 0.5, −0.5)", "band_gap_with_spin_orbit_eV": 3.91}, "structure": {"cell": {"a": 9.557, "b": 9.039, "c": 9.617, "alpha": 99.44, "beta": 110.13, "gamma": 92.61}, "sites": [["C", "2i", 0.0308, 0.2376, 0.4242], ["C", "2i", 0.0526, 0.2131, 0.2825], ["C", "2i", 0.1047, 0.8409, 0.3324], ["C", "2i", 0.1102, 0.8248, 0.5909], ["C", "2i", 0.1119, 0.4948, 0.9063], ["C", "2i", 0.1475, 0.3133, 0.5686], ["C", "2i", 0.1841, 0.2669, 0.2503], ["C", "2i", 0.1769, 0.843, 0.2299], ["C", "2i", 0.1947, 0.4883, 0.7982], ["C", "2i", 0.1845, 0.8303, 0.482], ["C", "2i", 0.2145, 0.1836, 0.1298], ["C", "2i", 0.2746, 0.4017, 0.3299], ["C", "2i", 0.3308, 0.8375, 0.2791], ["C", "2i", 0.3328, 0.2332, 0.0907], ["C", "2i", 0.3401, 0.8265, 0.528], ["C", "2i", 0.394, 0.45, 0.2912], ["C", "2i", 0.423, 0.3663, 0.1712], ["C", "2i", 0.4144, 0.8307, 0.4274], ["H", "2i", -0.0149, 0.8487, 0.2953], ["H", "2i", 0.0082, 0.546, 0.8654], ["H", "2i", 0.0856, 0.3826, 0.9242], ["H", "2i", 0.1145, 0.8485, 0.1133], ["H", "2i", 0.144, 0.0802, 0.0663], ["H", "2i", 0.1827, 0.5624, 1.0152], ["H", "2i", 0.2307, 0.6009, 0.7872], ["H", "2i", 0.2505, 0.4715, 0.4201], ["H", "2i", 0.2919, 0.4255, 0.8304], ["H", "2i", 0.3538, 0.1677, -0.0036], ["H", "2i", 0.4044, 0.817, 0.6431], ["H", "2i", 0.4639, 0.5541, 0.3534], ["H", "2i", 0.4657, 0.1742, 0.5373], ["H", "2i", 0.5146, 0.4056, 0.1398], ["O", "2i", 0.0931, 0.4142, 0.6488], ["O", "2i", 0.2767, 0.2852, 0.6079], ["N", "2i", 0.0634, 0.8623, 0.8332], ["S", "2i", 0.1994, 0.909, 0.7761], ["Br", "2i", 0.4298, 0.838, 0.1385]], "relaxed_in": "r²SCAN+rVV10", "starting_structure": "a measured one from the Crystallography Open Database"}, "ground_state": {"method": "r²SCAN+rVV10", "program": "dft", "energy_above_hull_meV_per_atom": 239, "band_gap_eV": 3.21, "magnetic_order": "none"}, "notes_on_the_results": {"notes": ["At their nearest, the two edges' k-points lie 0.26 Å⁻¹ apart.", "The gap with spin–orbit coupling is HSE06's, less the 0.01 eV that the coupling takes from the gap in r²SCAN on this structure.", "The remaining notes are on the crystal's structure and ground state.", "Its volume ends 7% smaller than in the measured structure from which it began. The calculation leaves out thermal and zero-point expansion."]}, "run_times": {"this_property": ["HSE06 single point with band energies (74 atoms, 8 k-points, bands at 5 k-points): 54 s on 32 vCPUs (Intel Xeon).", "r²SCAN single point, 2 runs (74 atoms): 17 s (18 k-points) and 66 s (60 k-points) on 16 vCPUs (Intel Xeon).", "r²SCAN single point with band energies, 3 runs (74 atoms, 18 k-points): from 27 s (bands at 39 k-points) to 99 s (bands at 78 k-points) on 16 vCPUs (Intel Xeon), summing to 2.8 min.", "r²SCAN+SOC single point with band energies (74 atoms, 18 k-points, with a search for the band edges over many further k-points): 56 s on 16 vCPUs (Intel Xeon).", "Together these used 1.9 vCPU-hours.", "Of these, the runs added for a study of the band edges with spin–orbit coupling (methods run: r²SCAN, r²SCAN+SOC) used 82 vCPU-minutes.", "A calculation may also rest on runs that weren't added for it."]}}